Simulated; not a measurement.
{"formula": "Ag3Zn2", "space_group": "C2/m", "property": "plasma frequency and Fermi velocity", "method": {"name": "r²SCAN", "program": "The DFT code and BoltzTraP2 26.3.1", "known_error": "In our tests on 28 metals, its plasma frequencies missed the measured ones by 13% in the median and were mostly too high, most of all in the magnets Fe and FeSn, at 1.7 and 2.6 times the measured."}, "notes": ["BoltzTraP2 interpolated the bands from 699 irreducible k-points. The sums over the Fermi surface are at 300 K, without spin–orbit coupling. The plasma frequency is Drude's, unscreened. All electrons are taken to have one mean free path λ, which isn't calculated. Correlations that make electrons heavier are left out."], "structure": {"cell": {"a": 8.496, "b": 4.109, "c": 5.962, "beta": 130.07}, "sites": [["Ag", "2a", 0, 0, 0], ["Ag", "4i", 0.2072, 0, 0.6233], ["Zn", "4i", 0.4078, 0, 0.2127]], "relaxed_in": "r²SCAN", "starting_structure": "a calculated one from the Alexandria database"}, "values": {"plasma_frequency_eV": 8.56, "rms_fermi_velocity_1e5_m_per_s": 13.8, "resistivity_times_mean_free_path_1e-16_ohm_m2": 9.56, "lowest_plasma_frequency_eV": 7.68, "highest_plasma_frequency_eV": 9.36, "resistivity_times_mean_free_path_along_best_axis_1e-16_ohm_m2": 8.4, "resistivity_times_mean_free_path_along_worst_axis_1e-16_ohm_m2": 11.2}, "ground_state": {"method": "r²SCAN", "program": "dft", "energy_above_hull_meV_per_atom": 15, "magnetic_order": "none"}, "notes_on_the_results": {"notes": ["The plasma frequency is 9.36 eV at 18° from a, 8.55 along b and 7.68 at 18° from the normal to the ab plane, with a root mean square of 8.56. On their own k-mesh, these sums have 0.23 states per eV and atom at the Fermi level.", "The resistivity times λ is 8.40 × 10⁻¹⁶ Ω m² along [10−1], 9.50 along b and 11.2 at 20° from the normal to the ab plane, with a harmonic mean of 9.56."]}, "run_times": {"this_property": ["r²SCAN single point with band energies, 2 runs (5 atoms, 560 k-points): 27 s (bands at 270 k-points) and 33 s (bands at 320 k-points) on 4 vCPUs (Intel Xeon).", "r²SCAN single point with band energies (5 atoms, 560 k-points, bands at 699 k-points): 11 s on 16 vCPUs (Intel Xeon).", "BoltzTraP2, band interpolation and Boltzmann transport, 2 runs (5 atoms, 4 bands): 6 s (270 irreducible k-points) and 8 s (699 irreducible k-points) on 4 vCPUs (AMD EPYC).", "Together these used 7.9 vCPU-minutes."]}}